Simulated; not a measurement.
{"formula": "C14H18I2N2", "space_group": "P2_1/c", "property": "Bader charges", "method": {"name": "r²SCAN+rVV10, with Bader's analysis of the density", "program": "our DFT code", "known_error": "In our tests on over 100 crystals, our DFT code's and VASP's mean charges of an element differed by 0.01 e in the median, and by about 0.3 e at most, in perchlorates, where our DFT code's match a calculation with all the electrons."}, "notes": ["Sites are numbered by element in the order of the structure's list, and are given only where an element's atoms differ by 0.05 e or more.", "A Bader charge is not an oxidation state: in a salt it's usually smaller, and in an alloy it also counts how the atoms share the space.", "Our own script averages the atoms' charges, and gives any maximum of the density on a bond between two like atoms of a non-metal or metalloid to those atoms.", "The values leave out spin–orbit coupling.", "The remaining notes are on the crystal's structure and ground state.", "With spin–orbit coupling a gap in r²SCAN+rVV10 is usually too narrow, so it needn't be nearer the real one than the gap without."], "caution": "The crystal's structure or ground state is in some doubt; see the notes after the results.", "values": {"mean_charges_e": {"C": 0.19, "H": 0.09, "N": -1.34, "I": -0.73}, "charges_of_unlike_sites_e": {"C1": 0.02, "C2": 0.49, "C3": 0.28, "C4": 0.03, "C5": 0.02, "C6": 0.46, "C7": -0.01, "H1": 0.08, "H2": 0.03, "H3": 0.14, "H4": 0.08, "H5": 0.11, "H6": 0.04, "H7": 0.12, "H8": 0.15, "H9": 0.01}, "mean_basin_volumes_Å3": {"C": 10.2, "H": 6.3, "N": 10.8, "I": 56.8}}, "structure": {"cell": {"a": 6.256, "b": 12.845, "c": 10.126, "beta": 104.86}, "sites": [["C", "4e", 0.0208, 0.0294, 0.4422], ["C", "4e", 0.0958, 0.5947, 0.2876], ["C", "4e", 0.1483, 0.1974, 0.1102], ["C", "4e", 0.1397, 0.538, 0.182], ["C", "4e", 0.2246, 0.0783, 0.4525], ["C", "4e", 0.2609, 0.1325, 0.3435], ["C", "4e", 0.2619, 0.1256, 0.0308], ["H", "4e", 0.0095, 0.7255, 0.4528], ["H", "4e", 0.1514, 0.0624, -0.0151], ["H", "4e", 0.2136, 0.6051, 0.3858], ["H", "4e", 0.2544, 0.2372, 0.6537], ["H", "4e", 0.3001, -0.0006, 0.7003], ["H", "4e", 0.3079, 0.1684, 0.9492], ["H", "4e", 0.3587, 0.0766, 0.545], ["H", "4e", 0.415, 0.1725, 0.346], ["H", "4e", 0.4113, 0.0922, 0.0974], ["N", "4e", 0.1013, 0.1406, 0.2263], ["I", "4e", 0.3119, 0.654, 0.7236]], "relaxed_in": "r²SCAN+rVV10", "starting_structure": "a measured one from the Crystallography Open Database"}, "ground_state": {"method": "r²SCAN+rVV10", "program": "our DFT code", "energy_above_hull_meV_per_atom": 167, "magnetic_order": "none"}, "notes_on_the_results": {"notes": ["The remaining notes are on the crystal's structure and ground state.", "In our tests on crystals of molecules, so narrow a gap in r²SCAN+rVV10 was typically 25 to 40% narrower than HSE06's, which may itself be too narrow."]}, "run_times": {"this_property": ["Our DFT code, r²SCAN+rVV10 single point with Bader charges (72 atoms, 63 k-points): 52 s on 16 vCPUs (Intel Xeon)."]}}